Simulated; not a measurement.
{"formula": "LiB3O5", "space_group": "Pna2_1", "property": "relaxed structure and ground state", "method": {"name": "vdW-DF3-opt2", "program": "VASP 6.6.1", "in_general": "The crystal is relaxed with density functional theory in VASP, a plane-wave PAW code, using vdW-DF3-opt2, a nonlocal van der Waals functional, with spin. DFT starts from a learned potential's guess (PET-MAD or PET-OMat) where that lies near the starting structure, and from the starting structure too where the guess goes far. A few collinear magnetic orders are tried wherever a moment survives, and the relaxation keeps the starting symmetry unless such an order lowers it. All this is at 0 K, for perfectly ordered crystals, without zero-point energy, spin–orbit coupling or a Hubbard U. VASP gives the energies, forces and stresses, and our own optimiser moves the atoms and the cell, with the stress corrected for the finite cutoff."}, "values": {"volume_Å3_per_atom": 8.91, "density_g_per_cm3": 2.47, "formation_energy_eV_per_atom": -2.562, "band_gap_eV": 6.37, "least_direct_gap_eV": 6.37, "magnetic_order": "none"}, "structure": {"cell": {"a": 8.355, "b": 7.357, "c": 5.216}, "sites": [["Li", "4a", 0.0833, 0.0677, 0], ["B", "4a", 0.0089, 0.6648, 0.1392], ["B", "4a", 0.157, 0.7487, 0.7609], ["B", "4a", 0.1961, 0.4423, 0.9425], ["O", "4a", 0.0586, 0.7992, 0.9656], ["O", "4a", 0.0852, 0.5026, 0.1433], ["O", "4a", 0.1177, 0.2933, 0.7954], ["O", "4a", 0.1579, 0.8742, 0.5659], ["O", "4a", 0.2415, 0.5904, 0.7607]], "relaxed_in": "vdW-DF3-opt2", "starting_structure": "a measured one from the Crystallography Open Database", "before_relaxation": {"space_group": "Pna2_1", "cell": {"a": 8.444, "b": 7.378, "c": 5.142}, "sites": [["Li", "4a", 0.0872, 0.0667, 0], ["B", "4a", 0.0097, 0.6643, 0.1448], ["B", "4a", 0.1571, 0.7485, 0.7651], ["B", "4a", 0.1943, 0.4432, 0.9481], ["O", "4a", 0.0581, 0.7978, 0.9694], ["O", "4a", 0.0865, 0.5044, 0.152], ["O", "4a", 0.1161, 0.2954, 0.8008], ["O", "4a", 0.1613, 0.8748, 0.5707], ["O", "4a", 0.2388, 0.5903, 0.7646]]}}, "measured": ["Measured at 293 K: a = 8.444 Å, b = 7.378 Å and c = 5.142 Å (Acta Crystallographica B, 1997; COD 2101954). The relaxed volume is 0.1% larger. In the measured cell, the relaxed fractional coordinates put every atom within 0.05 Å of its measured place."], "notes_on_the_results": {"notes": ["Relaxed LiB₃O₅: space group Pna2_1, 36 atoms in the primitive cell, 8.91 Å³ per atom, 2.47 g/cm³", "Neighbours: Li has 5 O (4 at 1.99 to 2.09 and 1 at 2.75 Å) [1 more O at 2.87 Å]. B1 and B2 have 3 O at 1.35 to 1.40 Å. B3 has 4 O (2 at 1.47 and 2 at 1.49 Å). O1, O3 and O5 have 2 B at 1.36 to 1.49 Å (119° apart) and 1 Li at 1.99 to 2.01 Å. O2 has 2 B at 1.35 and 1.47 Å (124° apart). O4 has 2 B at 1.37 and 1.47 Å (124° apart) and 2 Li at 2.09 and 2.75 Å. The shortest Li–B distance is 2.73 Å and Li–Li 3.12 Å.", "Formation energy: −2.562 eV per atom, from bcc Li (space group Im-3m), α-rhombohedral B (space group R-3m) and O₂ molecules.", "Magnetism: no moments survive from a start with parallel spins.", "Band gap (vdW-DF3-opt2): 6.37 eV, direct, at Γ."]}, "run_times": {"this_calculation": ["The learned potential PET-MAD, first guess at the structure, which DFT may not use (36 atoms): 16 s on 4 vCPUs (Intel Xeon).", "VASP, vdW-DF3-opt2 single point, 2 runs (36 atoms): 2.1 min (16 k-points, spin-polarised, light settings) and 2.4 min (60 k-points) on 32 vCPUs (AMD EPYC).", "The learned potential PET-OMat, finite-difference Hessian to precondition DFT's relaxation (36 atoms): 12 s on 4 vCPUs (Intel Xeon).", "VASP, vdW-DF3-opt2 relaxation (36 atoms, 16 k-points, 3 steps): 4.0 min on 32 vCPUs (AMD EPYC).", "VASP, vdW-DF3-opt2 single point with band energies (36 atoms, 45 k-points, bands at 73 k-points): 5.2 min on 32 vCPUs (AMD EPYC).", "Together these used 7.3 vCPU-hours."]}}